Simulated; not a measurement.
{"formula": "Sc11Nb3O24", "space_group": "P1", "property": "band gap under pressure", "method": {"name": "r²SCAN, from cells of slightly less and more volume with the shape and atoms relaxed, at 0 K", "program": "dft", "known_error": "In our tests of r²SCAN on nine mostly stiff crystals without moments, the gap's dE/d ln V was on average 1.0 eV from the measured one and its dE/dP 7 meV per GPa, though a soft crystal's error per GPa can be many times that."}, "notes": ["The remaining notes are on the crystal's structure and ground state.", "In a wide-gap oxide of Ti, V, Nb, Ta, Mo or W, the gap in r²SCAN is typically 0 to 15% below the measured edge of absorption, by our tests."], "caution": "Some of these results are doubtful; see the notes after them.", "values": {"gap_slope_with_pressure_meV_per_GPa": 2.6, "gap_slope_with_log_volume_eV": -0.46, "least_direct_gap_slope_with_log_volume_eV": null, "hydrostatic_bulk_modulus_GPa": 181}, "structure": {"cell": {"a": 7.866, "b": 7.887, "c": 7.921, "alpha": 71.33, "beta": 72.25, "gamma": 72.31}, "sites": [["Sc", "1a", 0, 0, 0], ["Sc", "1a", 0.02, 0.7955, 0.6767], ["Sc", "1a", 0.1776, 0.3567, 0.8835], ["Sc", "1a", 0.2123, 0.1602, 0.5556], ["Sc", "1a", 0.3159, 0.971, 0.2177], ["Sc", "1a", 0.4994, 0.4954, 0.4864], ["Sc", "1a", 0.5347, 0.2833, 0.176], ["Sc", "1a", 0.6789, 0.8613, 0.3817], ["Sc", "1a", 0.7099, 0.6495, 0.0634], ["Sc", "1a", 0.8231, 0.4649, 0.7112], ["Sc", "1a", 0.8914, 0.1789, 0.3511], ["Nb", "1a", 0.0995, 0.5815, 0.2858], ["Nb", "1a", 0.3928, 0.6759, 0.8419], ["Nb", "1a", 0.6062, 0.0791, 0.7762], ["O", "1a", 0.0194, 0.2416, 0.7842], ["O", "1a", 0.0208, 0.3498, 0.4033], ["O", "1a", 0.0982, 0.1642, 0.1095], ["O", "1a", 0.1123, 0.9897, 0.4583], ["O", "1a", 0.1904, 0.8041, 0.1544], ["O", "1a", 0.2032, 0.8935, 0.7818], ["O", "1a", 0.2502, 0.5063, 0.0333], ["O", "1a", 0.2794, 0.5882, 0.6887], ["O", "1a", 0.3298, 0.4332, 0.3643], ["O", "1a", 0.3787, 0.2137, 0.6912], ["O", "1a", 0.4371, 0.0641, 0.3713], ["O", "1a", 0.4749, 0.1511, 0.0073], ["O", "1a", 0.52, 0.7443, 0.285], ["O", "1a", 0.5157, 0.8382, 0.8952], ["O", "1a", 0.588, 0.6626, 0.6169], ["O", "1a", 0.6056, 0.4887, 0.9466], ["O", "1a", 0.6918, 0.3027, 0.6441], ["O", "1a", 0.6911, 0.4024, 0.2686], ["O", "1a", 0.742, 0.9841, 0.5552], ["O", "1a", 0.7774, 0.0793, 0.1919], ["O", "1a", 0.8303, 0.9384, 0.8685], ["O", "1a", 0.8809, 0.7072, 0.1903], ["O", "1a", 0.9333, 0.5636, 0.8676], ["O", "1a", 0.9698, 0.6586, 0.5079]], "relaxed_in": "r²SCAN", "starting_structure": "a calculated one from the Materials Project"}, "ground_state": {"method": "r²SCAN", "program": "dft", "energy_above_hull_meV_per_atom": 8, "band_gap_eV": 3.73, "magnetic_order": "none"}, "notes_on_the_results": {"notes": ["With 2% less and more volume (steps of 0.02 in ln V), and the shape and atoms relaxed, the pressure changes by +3.76 and −3.49 GPa, which is a bulk modulus of 181 GPa. Each 1% of volume changes a by 0.30%, b by 0.32% and c by 0.35%, and the angles too.", "The r²SCAN gap changes by +8 meV when squeezed and by −11 meV when stretched, so dE/d ln V is −0.46 eV and dE/dP is 2.6 meV per GPa.", "The least direct gap changes by 0 meV when squeezed and by −12 meV when stretched. Those make no single slope. The squeezed side alone gives a dE/d ln V of −0.02 eV and the stretched side −0.59, and neither counts as a result.", "A slope of under 1 eV in the volume is within the method's error, so even its sign is unsure."]}, "run_times": {"this_property": ["r²SCAN relaxation in a fixed cell, 11 runs (38 atoms, 96 k-points): from 58 s (1 step) to 3.4 min (5 steps) on 16 vCPUs (AMD EPYC), summing to 28 min.", "r²SCAN single point with band energies, 3 runs (38 atoms, 3×3×3 k-mesh): from 49 s (bands at 76 k-points) to 53 s (bands at 67 k-points) on 16 vCPUs (AMD EPYC), summing to 2.5 min.", "Together these used 8.2 vCPU-hours."]}}